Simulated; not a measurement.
{"formula": "YSc2Zn3", "space_group": "P4/mmm", "property": "relaxed structure and formation energy", "method": {"name": "r²SCAN", "program": "dft", "known_error": "On alloys and other crystals with few anions or none in our tests, it missed measured formation enthalpies by 0.05 eV per atom and volumes by 1.5% on average. Its competing phases and elements may have used any of our builds. Put on one zero, their energies agreed within 0.13 meV per atom in nine of ten, but about one magnetic run in fifty ended in another state."}, "notes": ["A learned potential took the relaxation's first steps, and DFT finished it. No distortion of lower symmetry was looked for, except any that an order of spins or orbitals brings, so the crystal may be unstable against one.", "The hull is built from a list of measured and predicted phases of these elements, in the same method. Most of those were relaxed by a learned potential and then loosely by DFT, which in a few left the potential's cell as it was.", "In our tests the cohesive energies of 22 transition metals missed by 0.4 eV per atom on average, and a compound carries its elements' errors in proportion.", "The states at the Fermi level are averaged over about 0.1 eV.", "A label such as Zn1 counts that element's sites, in the structure's order.", "The formation energy is relative to hcp Y (ferromagnetic in r²SCAN, unlike the real metal; the moments lower that metal by about 40 meV per Y atom), hcp Sc (ferromagnetic in r²SCAN, unlike the real metal; the moments lower that metal by about 40 meV per Sc atom) and hcp Zn.", "Our list of phases has no other structure of this formula, so none was compared."], "structure": {"cell": {"a": 3.408, "c": 10.23}, "sites": [["Y", "1a", 0, 0, 0], ["Sc", "2g", 0, 0, 0.341], ["Zn", "1d", 0.5, 0.5, 0.5], ["Zn", "2h", 0.5, 0.5, 0.1876]], "relaxed_in": "r²SCAN", "before_relaxation": {"source": "a calculated one from the Alexandria database", "space_group": "P4/mmm", "cell": {"a": 3.426, "c": 10.286}, "sites": [["Y", "1a", 0, 0, 0], ["Sc", "2g", 0, 0, 0.3402], ["Zn", "1d", 0.5, 0.5, 0.5], ["Zn", "2h", 0.5, 0.5, 0.1867]]}}, "values": {"formation_energy_eV_per_atom": -0.39, "energy_above_hull_meV_per_atom": 10, "cohesive_energy_eV_per_atom": 3.16, "band_gap_eV": 0.0, "states_at_fermi_level_per_eV_per_atom": 0.84, "unenhanced_sommerfeld_coefficient_mJ_per_K2_per_mol_of_atoms": 1.98, "density_g_per_cm3": 5.24, "volume_Å3_per_atom": 19.8, "magnetic_order": "none", "dimensions_of_bonding": 3, "is_polar": false, "nearest_neighbours_Å": {"Sc–Zn": 2.88, "Y–Zn": 3.08}, "neighbours": {"Y": "8 Zn at 3.08 Å, 4 Y at 3.41 Å and 2 Sc at 3.49 Å", "Sc": "8 Zn (4 at 2.88 and 4 at 2.91 Å), 5 Sc (1 at 3.25 and 4 at 3.41 Å) and 1 Y at 3.49 Å", "Zn1": "8 Sc at 2.91 Å and 2 Zn at 3.20 Å", "Zn2": "4 Sc at 2.88 Å, 4 Y at 3.08 Å and 1 Zn at 3.20 Å"}, "lowest_mixture_of_other_formulas": [{"formula": "ScZn", "space_group": "Pm-3m", "share_of_atoms": 0.667, "formation_energy_eV_per_atom": -0.407, "structure_is_from": "the Materials Project"}, {"formula": "YZn", "space_group": "Pm-3m", "share_of_atoms": 0.333, "formation_energy_eV_per_atom": -0.385, "structure_is_from": "the Materials Project"}], "energy_above_that_mixture_meV_per_atom": 10}, "notes_on_the_results": {"notes": ["The relaxed crystal is itself among the listed phases, one from Alexandria.", "No lower state came from starting with parallel or opposed spins."]}, "run_times": {"relaxation_and_ground_state": ["The learned potential PET-MAD, first guess at the structure, which DFT may not use (6 atoms): 19 s on 4 vCPUs (Intel Xeon).", "r²SCAN single point, 12 runs: from 6 s (6 atoms, 384 k-points, light settings) to 34 s (12 atoms, 196 k-points, spin-polarised, light settings) on 4 vCPUs (AMD EPYC), summing to 2.7 min.", "r²SCAN single point (12 atoms, 200 k-points, spin-polarised, light settings): 13 s on 16 vCPUs (AMD EPYC).", "r²SCAN relaxation (6 atoms, 324 k-points, 4 steps): 12 s on 4 vCPUs (AMD EPYC).", "r²SCAN single point with band energies (6 atoms, 384 k-points, bands at 196 k-points): 14 s on 4 vCPUs (AMD EPYC).", "Together these used 17 vCPU-minutes."]}}